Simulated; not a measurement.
{"formula": "C30H24N10O2", "space_group": "P-1", "property": "Bader charges", "method": {"name": "r²SCAN+rVV10, with Bader's analysis of the density", "program": "our DFT code", "known_error": "In our tests on over 100 crystals, our DFT code's and VASP's mean charges of an element differed by 0.01 e in the median, and by about 0.3 e at most, in perchlorates, where our DFT code's match a calculation with all the electrons."}, "notes": ["Sites are numbered by element in the order of the structure's list, and are given only where an element's atoms differ by 0.05 e or more.", "A Bader charge is not an oxidation state: in a salt it's usually smaller, and in an alloy it also counts how the atoms share the space.", "Our own script averages the atoms' charges, and gives any maximum of the density on a bond between two like atoms of a non-metal or metalloid to those atoms.", "The remaining notes are on the crystal's structure and ground state.", "In a crystal of molecules, the gap in r²SCAN+rVV10 was typically 35 to 45% narrower than by G₀W₀ in our tests."], "structure": {"cell": {"a": 7.059, "b": 7.511, "c": 12.942, "alpha": 104.75, "beta": 93.39, "gamma": 108.31}, "sites": [["C", "2i", 0.0179, 0.4038, 0.0765], ["C", "2i", 0.1234, 0.8965, 0.2723], ["C", "2i", 0.1634, 0.5657, 0.9462], ["C", "2i", 0.1795, 0.4678, 0.0228], ["C", "2i", 0.1979, 0.9545, 0.1847], ["C", "2i", 0.1934, 0.2142, 0.3739], ["C", "2i", 0.1921, 0.3514, 0.4757], ["C", "2i", 0.236, 0.6052, 0.6032], ["C", "2i", 0.2724, 0.1529, 0.194], ["C", "2i", 0.2699, 0.2854, 0.29], ["C", "2i", 0.2934, 0.812, 0.663], ["C", "2i", 0.3173, 0.0467, 0.8212], ["C", "2i", 0.362, 0.9536, 0.6094], ["C", "2i", 0.3837, 0.1976, 0.7739], ["C", "2i", 0.4104, 0.1491, 0.6661], ["H", "2i", 0.0301, 0.3285, 0.1364], ["H", "2i", 0.0301, 0.1634, 0.5666], ["H", "2i", 0.0627, 0.7421, 0.2671], ["H", "2i", 0.1969, 0.8449, 0.1118], ["H", "2i", 0.2915, 0.6991, 0.846], ["H", "2i", 0.3204, 0.4441, 0.0405], ["H", "2i", 0.3338, 0.2044, 0.1279], ["H", "2i", 0.299, 0.0784, 0.906], ["H", "2i", 0.3239, 0.4417, 0.3013], ["H", "2i", 0.3727, 0.9068, 0.5244], ["H", "2i", 0.4107, 0.3477, 0.82], ["H", "2i", 0.4659, 0.2609, 0.6255], ["O", "2i", 0.3265, 0.6327, 0.8982], ["N", "2i", 0.1081, 0.3003, 0.5595], ["N", "2i", 0.1199, 0.0221, 0.3656], ["N", "2i", 0.1351, 0.4604, 0.642], ["N", "2i", 0.2743, 0.5449, 0.5011], ["N", "2i", 0.2745, 0.8581, 0.7682]], "relaxed_in": "r²SCAN+rVV10", "starting_structure": "a measured one from the Crystallography Open Database"}, "values": {"mean_charges_e": {"C": 0.31, "H": 0.16, "O": -1.23, "N": -1.08}, "charges_of_unlike_sites_e": {"C1": -0.04, "C2": 0.53, "C3": 0.53, "C4": -0.04, "C5": -0.02, "C6": 0.58, "C7": 1.07, "C8": 1.04, "C9": -0.03, "C10": -0.01, "C11": 0.57, "C12": 0.55, "C13": -0.02, "C14": -0.02, "C15": -0.03, "H1": 0.07, "H2": 0.53, "H3": 0.11, "H4": 0.09, "H5": 0.63, "H6": 0.05, "H7": 0.09, "H8": 0.06, "H9": 0.08, "H10": 0.09, "H11": 0.1, "H12": 0.08, "N1": -0.87, "N2": -1.31, "N3": -0.68, "N4": -1.23, "N5": -1.31}, "mean_basin_volumes_Å3": {"C": 9.8, "H": 5.7, "O": 17.4, "N": 14.3}}, "ground_state": {"method": "r²SCAN+rVV10", "program": "our DFT code", "energy_above_hull_meV_per_atom": 218, "magnetic_order": "none"}, "notes_on_the_results": {"notes": ["The basins leave out 2% of the cell, where the density is under 0.001 electrons per bohr³.", "The remaining notes are on the crystal's structure and ground state.", "Its volume ends 7% smaller than in the measured structure from which it began. The calculation leaves out thermal and zero-point expansion."]}, "run_times": {"this_property": ["Our DFT code, r²SCAN+rVV10 single point with Bader charges (66 atoms, 80 k-points): 26 s on 16 vCPUs (AMD EPYC)."]}}